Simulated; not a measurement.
{"formula": "Ca2RhIrGe4", "space_group": "Amm2", "property": "optical response and colour of a metal", "method": {"name": "r²SCAN", "program": "dft", "known_error": "In our tests on 21 metals, its reflectance near 633 nm missed the measured one by 4 percentage points in the median, but by 19 to 28 in copper, TiN and AuAl₂, and in an earlier test by 38 in VN."}, "notes": ["The spectrum is that of independent particles, without local fields or spin–orbit coupling. The free electrons' damping isn't calculated, but taken as 0.1 eV. The transitions between bands are smeared by 0.1 eV, and their lifetimes, which would smooth peaks and dips, are left out.", "A reflectance is a flat surface's at normal incidence, and the colour is that of its mirror reflection in daylight. They and ε are means over polarisations. The film is free-standing and has that mean ε, and the sunlight is AM1.5G. The sphere is far smaller than the wavelength, and a value for a range is a mean over photon energy.", "The lowest plasmon is taken as the first energy at which ε₁ rises through zero with an ε₂ under 2, or under 5 if that zero is sharp. The strongest peak of energy loss can lie far higher. Over 8 eV ε₁ often grazes zero, so the plasmon can be many eV wide, and another zero could have counted. Its energy hasn't been tested against measurement."], "structure": {"cell": {"a": 6.945, "b": 4.081, "c": 10.734}, "sites": [["Ca", "2a", 0, 0, 0], ["Ca", "2b", 0.5, 0, 0.1319], ["Rh", "2a", 0, 0, 0.2754], ["Ir", "2b", 0.5, 0, 0.8559], ["Ge", "4c", 0.1997, 0, 0.7174], ["Ge", "4c", 0.2978, 0, 0.4107]], "relaxed_in": "r²SCAN", "starting_structure": "a calculated one from the Open Quantum Materials Database"}, "values": {"unscreened_plasma_energy_of_free_electrons_eV": 4.45, "least_unscreened_plasma_energy_over_polarisations_eV": 3.58, "polarisation_of_plasmon_and_onset": "along b", "lowest_plasmon_eV": 16.52, "interband_onset_eV": null, "reflectance_percent": {"450 nm": 40, "550 nm": 43, "633 nm": 46, "650 nm": 47}, "permittivity_at_633_nm": {"ε1": -0.26, "ε2": 12}, "interband_ε2": {"0.5 eV": 35, "0.75 eV": 30, "1 eV": 29, "1.25 eV": 21, "1.5 eV": 14, "2 eV": 12, "3 eV": 10, "5 eV": 8.1}, "plasmonic_quality_−ε1/ε2_at_633_nm": 0.02, "colour_CIELAB": {"L*": 72, "a*": 2, "b*": 3, "C*": 4}, "sunlight_absorbed_by_an_opaque_piece_percent": 46, "daylight_through_a_10_nm_film_percent": 37, "width_of_hyperbolic_range_eV": 0.0, "absorption_of_a_small_sphere_in_water_um2_per_um3": {"400 to 700 nm": 20, "700 to 1350 nm": 7.7}, "mean_interband_ε2_from_800_to_2500_nm": 25}, "ground_state": {"method": "r²SCAN", "program": "dft", "energy_above_hull_meV_per_atom": 77, "magnetic_order": "none"}, "notes_on_the_results": {"notes": ["The free electrons' plasma energy is 4.45 eV (4.2 along a, 5.4 along b and 3.6 along c). The plasmon is given for light polarised along b, where the crystal conducts best. That polarisation's ε₁ first rises through zero at 2.13 eV, but with an ε₂ of 10 that is too damped to count as a plasmon. The lowest zero that is sharp, or has little loss, is the plasmon at 16.52 eV.", "For light polarised along b, the ε₂ of the transitions between bands is already over 1 at 0.3 eV, the lowest energy that is looked at, so no onset is given. A clear window, in which it stays under 1 just above the plasmon, is looked for only where the plasmon lies under 5 eV.", "At 633 nm, by axis, ε is 0.09 + 14i along a, −1.9 + 12i along b and 1.1 + 12i along c. Depending on the polarisation, it reflects 47% along a, 48% along b and 43% along c, a contrast of 5 points.", "The absorption of a small sphere of it in water has no strong, clear peak between 0.5 and 5 eV, but rises to 51 μm² per μm³ by 5 eV. The sphere's plasmon needs ε₁ near −3.5 and a small ε₂.", "From 4.00 eV to 6.49 eV, ε₁ is negative for one polarisation and positive for another, and that is the widest of several such stretches. But to count as hyperbolic it has to be larger in size than ε₂ in both, and no such range is 0.05 eV wide. Within that stretch it comes nearest at 5.34 eV, where ε is −2.2 + 8.3i along a, 0.47 + 8.7i along b and 2.1 + 7.8i along c."]}, "run_times": {"this_property": ["r²SCAN single point with independent-particle optics (8 atoms, 384 k-points, 122 bands, k·p interpolation between the k-points): 2.5 min on 4 vCPUs (AMD EPYC)."]}}